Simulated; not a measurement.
{"formula": "Li5AlS4", "space_group": "P2_1/m", "property": "lattice thermal conductivity", "of": {"temperature_K": 300}, "method": {"name": "the phonons' Boltzmann equation with three-phonon, four-phonon and isotope scattering, and wave-like tunnelling between branches, on forces from r²SCAN", "program": "The DFT code, phono3py 4.13 and FourPhonon 1.3, with our own scripts for the force constants", "known_error": "In our tests near 300 K, some in PBEsol, crystals that were too anharmonic for this method or had imaginary modes came out at 0.3 to 4 times the measured value."}, "notes": ["The crystal is taken as perfectly ordered, and any mixing of its elements on one kind of site, as in a solid solution, would usually lower the conductivity, and greatly if their masses differ widely.", "An element's sites are numbered in the order in which the structure lists them.", "Wavevectors q are in the reciprocal axes of the conventional cell.", "The remaining notes are on the crystal's structure and ground state.", "The gap in r²SCAN is typically 20 to 30% too narrow, by our tests."], "caution": "Some of these results are doubtful; see the notes after them.", "values": {"conductivity_W_per_m_K": null}, "structure": {"cell": {"a": 6.227, "b": 7.785, "c": 6.867, "beta": 90.76}, "sites": [["Li", "2a", 0, 0, 0], ["Li", "2e", 0.0159, 0.25, 0.4642], ["Li", "2e", 0.3446, 0.25, 0.8347], ["Li", "4f", 0.354, 0.5154, 0.3343], ["Al", "2e", 0.6322, 0.25, 0.1739], ["S", "2e", 0.2687, 0.25, 0.175], ["S", "2e", 0.7522, 0.25, 0.8676], ["S", "4f", 0.243, 0.5147, 0.6697]], "relaxed_in": "r²SCAN", "starting_structure": "a calculated one from the Open Quantum Materials Database"}, "ground_state": {"method": "r²SCAN", "program": "dft", "energy_above_hull_meV_per_atom": 10, "magnetic_order": "none"}, "notes_on_the_results": {"notes": ["The conductivity isn't settled, since at 300 K the calculated widths of its phonons are on average 11.8% of their frequencies, and we trust this perturbation theory only up to 8%. Without four-phonon scattering, whose calculated rates are unsure once they are so high, the mean width would be 4.6%. The fitted force constants give no imaginary phonon.", "The solution itself came to 1.17 W/(m K), as a mean over directions. That and the figures below may be far off, and count as no values. In our tests, crystals that were too anharmonic mostly came out at 0.4 to 0.9 times their measured conductivities, but CuI at 4 times. The force constants were fitted to the forces in 70 randomly displaced supercells, with Born charges found by perturbation theory with r²SCAN.", "By direction, the solution came to 1.16 W/(m K) along a, 1.13 along b and 1.21 along c.", "The heat capacity is 2.13 MJ/(m³ K). In displacements as large as classical thermal motion's, the cubic forces are 22% of the harmonic ones. The strongest bonds set that figure, which says little of a loosely held atom. Over all the modes, most of which carry little heat, the phonons' widths are on average 11.8% of their frequencies, and would be 4.6% without four-phonon scattering. Four-phonon collisions make 26% of the scattering of those that carry the heat.", "Half of the heat is carried by phonons below 54 cm⁻¹, and nine tenths below 202, in a spectrum that reaches 516. Half is carried by free paths of over 9.1 nm, in modes that hold 0.42% of the heat capacity. Half is carried by phonons that are faster than 3.7 km/s, and half by those that live longer than 2.2 ps. These medians follow whichever modes still carry the heat, so more scattering can raise them.", "By frequency, in steps of 50 cm⁻¹ from zero, the shares of the heat are 47, 35, 5, 3, 3, 1, 1 and 0%, with 5% above 400. By branch, counted from the lowest at each wavevector, the first 6 carry 20, 35, 25, 2, 1 and 1%, and the other 54 together 16%.", "These are the 8 modes with the largest shares of the heat on this mesh of 343 wavevectors, each with its number of equivalent wavevectors, its frequency, speed and lifetime, and their joint share: branch 3 at q = (0, 0, 1/7), ×2, 43 cm⁻¹, 6.2 km/s, 7.5 ps, 5.5%; branch 3 at q = (1/7, 0, 0), ×2, 45 cm⁻¹, 5.6 km/s, 5.5 ps, 3.8%; branch 2 at q = (0, 1/7, 0), ×2, 24 cm⁻¹, 3.9 km/s, 15 ps, 3.7%; branch 2 at q = (1/7, 1/7, 0), ×4, 39 cm⁻¹, 3.9 km/s, 6.8 ps, 3.5%; branch 2 at q = (0, 1/7, 1/7), ×4, 36 cm⁻¹, 4.2 km/s, 5.8 ps, 3.3%; branch 3 at q = (0, 1/7, 1/7), ×4, 54 cm⁻¹, 5.5 km/s, 3.2 ps, 3.0%; branch 2 at q = (1/7, 1/7, 1/7), ×4, 46 cm⁻¹, 3.7 km/s, 6.2 ps, 2.5%; branch 3 at q = (0, 1/7, 0), ×2, 38 cm⁻¹, 5.9 km/s, 4.1 ps, 2.3%. The modes nearest Γ also stand for the longer waves that the mesh misses, so their shares, and those of the lowest frequencies, depend on the mesh. The four-phonon rates are sampled at random, so the lifetime and share of a mode that is scattered mostly that way can be far off.", "It would be 33% higher without four-phonon scattering, 1% higher with one isotope of each element, and the same by relaxation times. Tunnelling between modes gives 41% of it, or 0.47 W/(m K), which is left out of the shares of the heat above. Our own correction for the longest sound waves, which phono3py's mesh samples poorly, gives 11% of the conductivity. In grains of 100 nm, whose walls scatter every phonon, it is 1.07 W/(m K), or 91% as much. That includes 0.47 W/(m K) of tunnelling, which was calculated again with the walls' scattering added to the modes' widths. Of the heat in those grains, tunnelling aside, half is carried below 55 cm⁻¹ and nine tenths below 222, and the lowest three branches carry 77%. With tunnelling, the conductivity within such a grain is 1.06 W/(m K) along a, 1.05 along b and 1.11 along c. Tunnelling isn't calculated again for the mean values without four-phonon scattering and with one isotope of each element, but is held at 0.47 W/(m K).", "By the fitted force constants, the lowest optical mode at Γ is 94 cm⁻¹, moving the atoms mostly along b, with 70% of its kinetic energy on S (47% on S3 and 17% on S1), 18% on Li and 12% on Al; and the lowest mode of the waves that double the cell, at q = (0, 0, 1/2), is 48 cm⁻¹, moving the atoms mostly along b, with 66% of its kinetic energy on S (36% on S3 and 15% on S2), 21% on Li and 13% on Al. A mode can be low because its atoms are heavy, so these shares needn't show which atom is held most loosely.", "At 300 K its phonons are strongly damped. Heat then also shifts their frequencies, which is left out, and can change the value by a third or more.", "A separate calculation of its harmonic spectrum, by frozen waves, found no imaginary mode at its own wavevectors.", "The remaining notes are on the crystal's structure and ground state.", "The crystal lies 10 meV per atom above another structure of this formula, one built by analogy with a form of Li₅AlO₄, in space group Pmmn."]}, "run_times": {"this_property": ["Drawing of randomly displaced supercells: 2 s on 4 vCPUs (AMD EPYC).", "r²SCAN single point, 74 runs: from 6 s (80 atoms, 4 k-points) to 34 s (100 atoms, 9 k-points) on 16 vCPUs (AMD EPYC), summing to 14 min.", "r²SCAN DFPT permittivity and Born charges with their ground state (20 atoms, 36 k-points, further k-points of its own for the field's response): 20 s on 16 vCPUs (AMD EPYC).", "phono3py and FourPhonon, phonon Boltzmann transport with three-phonon scattering and randomly sampled four-phonon processes, after a fit of force constants to given forces (20 atoms, 343 three-phonon q-points): 6.9 min on 16 vCPUs (Intel Xeon).", "Together these used 5.7 vCPU-hours."]}}